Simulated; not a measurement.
{"formula": "BiTeSe", "space_group": "C2/m", "property": "relaxed structure and formation energy", "method": {"name": "r²SCAN+rVV10", "program": "dft", "known_error": "On layered crystals in our tests, it missed measured formation enthalpies by 0.08 eV per atom and volumes by 1.9% on average. Its competing phases and elements may have used any of our builds. Put on one zero, their energies agreed within 0.13 meV per atom in nine of ten, but about one magnetic run in fifty ended in another state."}, "notes": ["A learned potential took the relaxation's first steps, and DFT finished it. No distortion of lower symmetry was looked for, except any that an order of spins or orbitals brings, so the crystal may be unstable against one.", "The values with spin–orbit coupling rest on a further run, with no atom moved. All the others leave it out. In our tests on four compounds of Pb, formation energies lay 0.12 eV per atom below measured enthalpies on average without the coupling, and 0.03 below with it.", "The hull is built from a list of measured and predicted phases of these elements, in the same method. Most of those were relaxed by a learned potential and then loosely by DFT, which in a few left the potential's cell as it was.", "Without spin–orbit coupling, which lowers free atoms of Tl, Pb, Bi and Po, the cohesive energy is too high.", "The formation energy is relative to rhombohedral Bi, trigonal Te and trigonal Se.", "Our list of phases has no other structure of this formula, so none was compared.", "Its two gaps alone don't show whether spin–orbit coupling has inverted the bands.", "Without spin–orbit coupling, the gap in r²SCAN+rVV10 of a compound of Pb, Bi or Po can be far wider than the real one, as it is in PbTe and Bi₂Te₃.", "With spin–orbit coupling a gap in r²SCAN+rVV10 is usually too narrow, unless the bands are inverted, so it needn't be nearer the real one than the gap without."], "caution": "Some of these results are doubtful; see the notes after them.", "structure": {"cell": {"a": 11.314, "b": 4.32, "c": 9.125, "beta": 123.33}, "sites": [["Bi", "4i", 0.2113, 0, 0.1636], ["Te", "4i", 0.1356, 0, 0.5383], ["Se", "4i", 0.4224, 0, 0.111]], "relaxed_in": "r²SCAN+rVV10", "before_relaxation": {"source": "a calculated one from the Alexandria database", "space_group": "C2/m", "cell": {"a": 11.466, "b": 4.361, "c": 9.211, "beta": 122.51}, "sites": [["Bi", "4i", 0.2131, 0, 0.1651], ["Te", "4i", 0.1352, 0, 0.5378], ["Se", "4i", 0.4203, 0, 0.1039]]}}, "values": {"formation_energy_eV_per_atom": -0.283, "energy_above_hull_meV_per_atom": 43, "cohesive_energy_eV_per_atom": 2.87, "band_gap_eV": 0.29, "gap_is_direct": true, "least_direct_gap_eV": 0.29, "density_g_per_cm3": 7.41, "volume_Å3_per_atom": 31.05, "magnetic_order": "none", "formation_energy_with_spin_orbit_eV_per_atom": -0.212, "band_gap_with_spin_orbit_eV": 0.06, "least_direct_gap_with_spin_orbit_eV": 0.08, "dimensions_of_bonding": 2, "is_polar": false, "nearest_neighbours_Å": {"Bi–Se": 2.68, "Te–Te": 2.75}, "neighbours": {"Bi": "3 Se (1 at 2.68 and 2 at 3.01 Å) and 2 Te at 3.14 Å [BiSe₃Te₂ square pyramid]", "Te": "1 Te at 2.75 Å and 2 Bi at 3.14 Å", "Se": "3 Bi (1 at 2.68 and 2 at 3.01 Å)"}, "lowest_mixture_of_other_formulas": [{"formula": "Bi2Se3", "space_group": "R-3m", "share_of_atoms": 0.417, "formation_energy_eV_per_atom": -0.439, "structure_is_from": "the Materials Project"}, {"formula": "Bi2Te2Se", "space_group": "R-3m", "share_of_atoms": 0.417, "formation_energy_eV_per_atom": -0.343, "structure_is_from": "the Materials Project"}, {"formula": "Te", "share_of_atoms": 0.167}], "energy_above_that_mixture_meV_per_atom": 43}, "notes_on_the_results": {"notes": ["With a gap as narrow as this crystal's, r²SCAN+rVV10 can put the wrong valley lowest, as it does in Ge.", "Through its 2 Te and 3 Se, Bi shares edges with 4 Bi.", "The strongest bonds, judged by their lengths, form layers, and the shortest contact between those is Se–Se at 3.33 Å.", "No moments survive from a start with parallel spins.", "The band gap is direct, at the zone-boundary point k = (1, 0, −0.5). The conduction bands are as low at a point near k = (1, 0.33, −0.5), to within 0.01 eV. Here k is in the reciprocal axes of the conventional cell."]}, "run_times": {"relaxation_and_ground_state": ["The learned potential PET-MAD, first guess at the structure, which DFT may not use (6 atoms): 15 s on 4 vCPUs (AMD EPYC).", "r²SCAN+rVV10 single point, 4 runs (6 atoms): from 7 s (72 k-points, light settings) to 10 s (72 k-points, spin-polarised, light settings) on 4 vCPUs (AMD EPYC), summing to 34 s.", "r²SCAN+rVV10 relaxation, 2 runs (6 atoms): 15 s (108 k-points, 10 steps) and 22 s (240 k-points, 7 steps) on 16 vCPUs (AMD EPYC).", "r²SCAN+rVV10 single point with band energies (6 atoms, 144 k-points, bands at 182 k-points): 10 s on 16 vCPUs (AMD EPYC).", "r²SCAN+rVV10 single point with band energies, 3 runs (6 atoms, 144 k-points): from 10 s (bands at 22 k-points) to 13 s (bands at 51 k-points) on 4 vCPUs (AMD EPYC), summing to 36 s.", "r²SCAN+rVV10+SOC single point with band energies, 2 runs (6 atoms, 72 k-points): 8 s (bands at 12 k-points) and 20 s (with a search for the band edges over many further k-points) on 16 vCPUs (AMD EPYC).", "Together these used 26 vCPU-minutes."]}}